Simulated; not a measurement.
{"formula": "K3TlY2O6", "space_group": "C2/m", "property": "refractive index and optical absorption", "method": {"name": "r²SCAN by independent particles, moved to HSE06's gap, without excitons, local fields, phonons or spin–orbit coupling", "program": "dft", "known_error": "In our tests on 54 crystals with direct gaps over 1.2 eV, it missed the refractive index measured below the gap by 3% on average, while Abbe numbers were about a quarter too high, and absorption near the edge was often only half the measured."}, "notes": ["If p, d or f levels of Tl form a band edge, spin–orbit coupling mixes them, which can brighten a weak or forbidden transition, though not one that parity forbids, and can shrink the spread between polarisations.", "The onsets share the error of HSE06's gap. In our tests on 150 semiconductors to which it gave 1 to 4 eV, HSE06 missed the measured gap by 0.3 eV on average, and was up to about 1 eV too narrow in ionic ones.", "The remaining notes are on the crystal's structure and ground state.", "The gap in r²SCAN is typically 20 to 30% too narrow, by our tests."], "values": {"refractive_index_at_long_wavelengths": 1.93, "electronic_permittivity": 3.71, "refractive_index_at_589_nm": 1.99, "refractive_index_at_589_nm_by_polarisation": {"perpendicular to the ab plane": 1.9, "along b": 2.03, "along a": 2.03}, "birefringence_at_long_wavelengths": 0.114, "birefringence_at_589_nm": 0.135, "abbe_number": 19, "onset_of_direct_absorption_at_1_per_μm_eV": 3.63, "onset_above_band_gap_eV": 0.19, "onset_of_direct_absorption_at_10_per_μm_eV": 3.95, "direct_absorption_at_589_nm_per_μm": 0, "efficiency_of_an_ideal_solar_cell_0.5_μm_thick_by_direct_absorption_percent": 0.8}, "structure": {"cell": {"a": 5.967, "b": 10.334, "c": 6.512, "beta": 107.73}, "sites": [["K", "2a", 0, 0, 0], ["K", "4g", 0, 0.3372, 0], ["Tl", "2d", 0, 0.5, 0.5], ["Y", "4h", 0, 0.1669, 0.5], ["O", "4i", 0.2237, 0, 0.6914], ["O", "8j", 0.2341, 0.3299, 0.6923]], "relaxed_in": "r²SCAN", "starting_structure": "a calculated one from the Alexandria database"}, "ground_state": {"method": "r²SCAN", "program": "dft", "energy_above_hull_meV_per_atom": 20, "magnetic_order": "none"}, "notes_on_the_results": {"notes": ["Every transition is moved up by 0.87 eV, which makes the least direct gap 3.50 eV, as in HSE06. The band gap in HSE06 is 3.44 eV, and without phonons nothing is absorbed between the two.", "The transition across r²SCAN's least direct gap, at Γ, is forbidden or nearly so: its Kane energy 2|p|²/m is under 0.01 eV. The first transition at that point whose mean Kane energy is 1 eV or more lies 0.14 eV higher.", "Some polarisation reaches 1 per μm at 3.62 eV, and at 3.76 eV all of them do, a spread of 0.14 eV. The first polarisation lies at 3° from a and the last perpendicular to the ab plane, 88° apart.", "Up to 11 eV, the mean ε₂, smoothed by 0.1 eV, has 5 peaks, of which the lowest in energy and the most prominent are 3.1 at 4.7 eV, 1.8 at 5.6 eV, 3.4 at 6.4 eV and 3.5 at 9.1 eV."]}, "run_times": {"this_property": ["HSE06 single point with band energies (12 atoms, 48 k-points, bands at 5 k-points): 28 s on 16 vCPUs (Intel Xeon).", "r²SCAN single point with independent-particle optics (12 atoms, 100 k-points, 99 bands, k·p interpolation between the k-points): 45 s on 4 vCPUs (Intel Xeon).", "r²SCAN single point with independent-particle optics (12 atoms, 100 k-points, 1 k-point for the optics, 31 empty bands): 10 s on 4 vCPUs (AMD EPYC).", "Together these used 11 vCPU-minutes."]}}